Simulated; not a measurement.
{"formula": "RbCmTe4", "space_group": "P4/nbm", "property": "magnetic ground state among collinear orders", "method": {"name": "r²SCAN+rVV10", "program": "dft", "known_error": "On compounds of Ce, Yb and the actinides in our tests, it told rightly whether a magnet has a net moment or is an antiferromagnet in 29 of 41, and gave moments to 30 of 43 that have no magnetic order."}, "notes": ["The moments are spins alone, and a site's is that within a sphere whose radius is about 0.4 of its atom's shortest bond.", "The values with spin–orbit coupling rest on a further run, with no atom moved and the spins started along c. All the others leave it out.", "Nearly all the compounds of Cm from which the hull is built are copies of like elements' compounds, so a missing competing phase is likelier than usual.", "Without spin–orbit coupling, a narrow gap in r²SCAN+rVV10 of a compound of Sb, Te, Hg or Tl can be too wide as well as too narrow."], "caution": "Some of these results are doubtful; see the notes after them.", "values": {"magnetic_order": "antiferromagnetic", "kind_of_order_is_decided_in_this_method": true, "net_moment_μB_per_formula_unit": 0.0, "site_moments_μB": {"Cm": [6.89, -6.89]}, "with_spin_orbit": {"sizes_of_spin_moments_μB": {"Cm": 6.74}}, "without_it_on_the_same_k_points": {"sizes_of_spin_moments_μB": {"Cm": 6.89}}, "list_of_orders": [{"order": "the ground state's order (spins opposed in half of the Cm–Cm pairs at 4.87 Å, all at 6.89 Å and none at 9.01 Å)", "energy_meV_per_magnetic_atom": -9.1}, {"order": "spins opposed in half of the Cm–Cm pairs at 4.87 Å, all at 6.89 Å and all at 9.01 Å", "energy_meV_per_magnetic_atom": -9.0}, {"order": "spins opposed in all of the Cm–Cm pairs at 4.87 Å, none at 6.89 Å and all at 9.01 Å", "energy_meV_per_magnetic_atom": -8.2}, {"order": "spins opposed in all of the Cm–Cm pairs at 4.87 Å, none at 6.89 Å and none at 9.01 Å", "energy_meV_per_magnetic_atom": -8.2}, {"order": "parallel spins", "energy_meV_per_magnetic_atom": 0}]}, "structure": {"origin_choice": 2, "cell": {"a": 6.894, "c": 9.008}, "sites": [["Rb", "2a", 0.25, 0.25, 0], ["Cm", "2b", 0.25, 0.25, 0.5], ["Te", "8m", 0.1066, 0.8934, 0.2934]], "relaxed_in": "r²SCAN+rVV10", "starting_structure": "a calculated one, made by putting other elements into a structure from the Materials Project or the Crystallography Open Database, with its cell estimated from like compounds, by learned potentials and a fit to DFT's volumes"}, "ground_state": {"method": "r²SCAN+rVV10", "program": "dft", "energy_above_hull_meV_per_atom": 0}, "notes_on_the_results": {"notes": ["By their coarse meshes of k-points, the list's energies can be several meV off.", "Spins are opposed in half of the Cm–Cm pairs at 4.88 Å and in all at 6.89 Å. The spins form alternating (110) layers, 4.9 Å apart.", "This is the lowest state found from eight collinear starts. The list's distances and energies, per Cm, are from rougher runs with fewer k-points, on the structure relaxed from parallel spins. With the two compared states relaxed and with the full k-points, this state lies 8.5 meV per Cm below parallel spins. The list leaves out further states, from −7.6 up.", "The ground state's band edges weren't searched for again with spin–orbit coupling, so its gap with that may be too wide."]}}